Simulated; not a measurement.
{"formula": "Ba2NdBiO6", "space_group": "C2/m", "property": "band gap", "method": {"name": "HSE06, without phonons or spin–orbit coupling, but for the values that name the coupling", "program": "our DFT code", "known_error": "In our tests on six semiconductors with 4f electrons in the core, HSE06's gap was narrower than the measured one, mostly an edge of absorption, by 0.35 eV on average and by up to 0.6."}, "notes": ["Real 4f levels can lie within the gap, and absorb light below it.", "Coordinates of k are in the reciprocal axes of the conventional cell.", "The remaining notes are on the crystal's structure and ground state.", "Nd is calculated as trivalent, with its 4f electrons held in the core, so their moment and levels are left out. Its PAW file is pslibrary's, regenerated with an added f projector that was set by agreement with VASP.", "The ground state's values with spin–orbit coupling are our DFT code's without it, plus the changes that VASP finds in r²SCAN, since our DFT code can't add it with our PAW files that hold 4f electrons in the core."], "values": {"band_gap_eV": 3.52, "gap_type": "indirect", "valence_top_at": "zone-boundary point k = (0, 0, 0.5)", "conduction_bottom_at": "zone-boundary point k = (1, 0, 0)", "least_direct_gap_eV": 3.65, "least_direct_gap_at": "zone-boundary point k = (1, 0, 0)", "band_gap_with_spin_orbit_eV": 3.53, "least_direct_gap_with_spin_orbit_eV": 3.67}, "structure": {"cell": {"a": 10.659, "b": 6.169, "c": 6.222, "beta": 125.24}, "sites": [["Ba", "4i", 0.2481, 0, 0.7413], ["Nd", "2a", 0, 0, 0], ["Bi", "2d", 0, 0.5, 0.5], ["O", "4i", 0.2638, 0, 0.1918], ["O", "8j", 0.0395, 0.2604, 0.3042]], "relaxed_in": "r²SCAN", "starting_structure": "a calculated one from the Materials Project"}, "ground_state": {"method": "r²SCAN", "program": "our DFT code", "energy_above_hull_meV_per_atom": 0, "band_gap_eV": 2.55, "band_gap_with_spin_orbit_eV": 2.56, "magnetic_order_without_4f_moments": "none"}, "notes_on_the_results": {"notes": ["The gap with spin–orbit coupling is HSE06's, plus the 0.01 eV that the coupling adds to the gap in VASP's r²SCAN on this structure. That is only an estimate. The least direct gap with it is estimated in the same way. The coupling can't be added in our DFT code, since our PAW files with 4f electrons in the core are only scalar-relativistic."]}, "run_times": {"this_property": ["Our DFT code, HSE06 single point with band energies (10 atoms, 60 k-points, bands at 6 k-points): 83 s on 16 vCPUs (AMD EPYC)."]}}